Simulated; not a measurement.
{"formula": "La2RhPtZn4", "space_group": "Amm2", "property": "plasma frequency and Fermi velocity", "method": {"name": "r²SCAN", "program": "The DFT code and BoltzTraP2 26.3.1", "known_error": "In our tests on 28 metals, its plasma frequencies missed the measured ones by 13% in the median and were mostly too high, most of all in the magnets Fe and FeSn, at 1.7 and 2.6 times the measured."}, "notes": ["BoltzTraP2 interpolated the bands from 571 irreducible k-points. The sums over the Fermi surface are at 300 K, without spin–orbit coupling. The plasma frequency is Drude's, unscreened. All electrons are taken to have one mean free path λ, which isn't calculated. Correlations that make electrons heavier are left out."], "values": {"plasma_frequency_eV": 4.03, "rms_fermi_velocity_1e5_m_per_s": 5.23, "resistivity_times_mean_free_path_1e-16_ohm_m2": 16.9, "lowest_plasma_frequency_eV": 3.32, "highest_plasma_frequency_eV": 4.9, "resistivity_times_mean_free_path_along_best_axis_1e-16_ohm_m2": 11.5, "resistivity_times_mean_free_path_along_worst_axis_1e-16_ohm_m2": 24.6}, "structure": {"cell": {"a": 7.704, "b": 4.136, "c": 10.007}, "sites": [["La", "2a", 0, 0, 0], ["La", "2b", 0.5, 0, 0.1268], ["Rh", "2a", 0, 0, 0.2677], ["Pt", "2b", 0.5, 0, 0.8456], ["Zn", "4c", 0.1962, 0, 0.7156], ["Zn", "4c", 0.2958, 0, 0.4042]], "relaxed_in": "r²SCAN", "starting_structure": "a calculated one from the Open Quantum Materials Database"}, "ground_state": {"method": "r²SCAN", "program": "dft", "energy_above_hull_meV_per_atom": 27, "magnetic_order": "none"}, "notes_on_the_results": {"notes": ["The plasma frequency is 4.90 eV along b, 3.69 along a and 3.32 along c, with a root mean square of 4.03. On their own k-mesh, these sums have 0.45 states per eV and atom at the Fermi level.", "The resistivity times λ is 11.5 × 10⁻¹⁶ Ω m² along b, 19.9 along a and 24.6 along c, with a harmonic mean of 16.9."]}, "run_times": {"this_property": ["r²SCAN single point with band energies (8 atoms, 288 k-points, bands at 90 k-points): 31 s on 4 vCPUs (AMD EPYC).", "r²SCAN single point with band energies, 4 runs (8 atoms, 288 k-points): from 17 s (bands at 248 k-points) to 23 s (bands at 320 k-points) on 16 vCPUs (AMD EPYC), summing to 80 s.", "BoltzTraP2, band interpolation and Boltzmann transport, 3 runs (8 atoms, 5 bands): from 4 s (90 irreducible k-points) to 5 s (571 irreducible k-points) on 4 vCPUs (Intel Xeon), summing to 13 s.", "Together these used 24 vCPU-minutes."]}}